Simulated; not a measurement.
{"formula": "Rh2AuSn4", "space_group": "R-3m", "property": "relaxed structure and formation energy", "method": {"name": "r²SCAN", "program": "dft", "known_error": "On alloys and other crystals with few anions or none in our tests, it missed measured formation enthalpies by 0.05 eV per atom and volumes by 1.5% on average. Its competing phases and elements may have used one too. Put on one zero, their energies agreed within 0.13 meV per atom in nine of ten, but about one magnetic run in fifty ended in another state."}, "notes": ["A learned potential took the relaxation's first steps, and DFT finished it. No distortion of lower symmetry was looked for, except any that an order of spins or orbitals brings, so the crystal may be unstable against one.", "The values with spin–orbit coupling rest on a further run, with no atom moved. All the others leave it out.", "The hull is built from a list of measured and predicted phases of these elements, in the same method. Most of those were relaxed by a learned potential and then loosely by DFT, which in a few left the potential's cell as it was.", "In our tests the cohesive energies of 22 transition metals missed by 0.4 eV per atom on average, and a compound carries its elements' errors in proportion.", "The states at the Fermi level are averaged over about 0.1 eV.", "A label such as Sn1 counts that element's sites, in the structure's order.", "The formation energy is relative to fcc Rh, fcc Au and grey Sn.", "Our list of phases has no other structure of this formula, so none was compared.", "r²SCAN puts grey tin, the reference for Sn, about 0.1 eV per atom too far below white tin, the metal (against the real difference in Mehl et al., arXiv:2010.07168). So a metal's formation energy can be about 0.1 eV too high for each Sn atom, as our fit to measured intermetallics also finds, with a wide scatter. That changes its energy above the hull only where elemental Sn is a competing phase."], "structure": {"cell": {"a": 4.251, "c": 28.135}, "sites": [["Rh", "6c", 0, 0, 0.0982], ["Au", "3a", 0, 0, 0], ["Sn", "6c", 0, 0, 0.1981], ["Sn", "6c", 0, 0, 0.3873]], "relaxed_in": "r²SCAN", "before_relaxation": {"source": "a calculated one from the Alexandria database", "space_group": "R-3m", "cell": {"a": 4.296, "c": 28.371}, "sites": [["Rh", "6c", 0, 0, 0.0982], ["Au", "3a", 0, 0, 0], ["Sn", "6c", 0, 0, 0.1983], ["Sn", "6c", 0, 0, 0.3877]]}}, "values": {"formation_energy_eV_per_atom": -0.358, "energy_above_hull_meV_per_atom": 8, "cohesive_energy_eV_per_atom": 4.27, "band_gap_eV": 0.0, "states_at_fermi_level_per_eV_per_atom": 0.38, "unenhanced_sommerfeld_coefficient_mJ_per_K2_per_mol_of_atoms": 0.89, "density_g_per_cm3": 9.93, "volume_Å3_per_atom": 20.97, "magnetic_order": "none", "formation_energy_with_spin_orbit_eV_per_atom": -0.357, "band_gap_with_spin_orbit_eV": 0.0, "states_at_fermi_level_with_spin_orbit_per_eV_per_atom": 0.38, "dimensions_of_bonding": 3, "is_polar": false, "nearest_neighbours_Å": {"Rh–Sn": 2.67, "Rh–Au": 2.76}, "neighbours": {"Rh": "7 Sn (3 at 2.67, 3 at 2.75 and 1 at 2.81 Å) and 1 Au at 2.76 Å", "Au": "2 Rh at 2.76 Å and 6 Sn at 2.89 Å", "Sn1": "4 Rh (3 at 2.67 and 1 at 2.81 Å) and 6 Sn (3 at 3.03 and 3 at 3.35 Å)", "Sn2": "3 Rh at 2.75 Å, 3 Au at 2.89 Å and 3 Sn at 3.35 Å"}, "lowest_mixture_of_other_formulas": [{"formula": "RhAuSn2", "space_group": "P-3m1", "share_of_atoms": 0.571, "formation_energy_eV_per_atom": -0.335, "structure_is_by_analogy": true}, {"formula": "RhSn2", "space_group": "Fm-3m", "share_of_atoms": 0.429, "formation_energy_eV_per_atom": -0.407, "structure_is_by_analogy": true}], "energy_above_that_mixture_meV_per_atom": 8}, "notes_on_the_results": {"notes": ["The relaxed crystal is itself among the listed phases, one from Alexandria.", "No lower state came from starting with parallel spins."]}, "run_times": {"relaxation_and_ground_state": ["The learned potential PET-MAD, first guess at the structure, which DFT may not use (7 atoms): 15 s on 4 vCPUs (AMD EPYC).", "r²SCAN single point, 5 runs (7 atoms): from 9 s (81 k-points, spin-polarised) to 15 s (722 k-points) on 4 vCPUs (AMD EPYC), summing to 61 s.", "r²SCAN relaxation (7 atoms, 338 k-points, 5 steps): 18 s on 4 vCPUs (AMD EPYC).", "r²SCAN single point with band energies (7 atoms, 392 k-points, bands at 180 k-points): 8 s on 16 vCPUs (AMD EPYC).", "r²SCAN single point with density of states (7 atoms, 121 k-points, 968-point k-mesh for the density of states): 16 s on 4 vCPUs (AMD EPYC).", "r²SCAN+SOC single point with density of states (7 atoms, 121 k-points, 968-point k-mesh for the density of states): 15 s on 16 vCPUs (AMD EPYC).", "Together these used 13 vCPU-minutes."]}}